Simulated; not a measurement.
{"formula": "Tl2PuO4", "space_group": "C2/m", "property": "magnetic ordering temperature, exchange couplings and magnons", "method": {"name": "r²SCAN+U (U = 1 eV on Pu) fit to collinear orders' energies, with a classical Monte Carlo", "program": "The DFT code and UppASD 6.0.2", "known_error": "Our tests had too few crystals with such spins to give its error."}, "notes": ["The couplings are from the energies of collinear orders, with the relaxed crystal held. 18 runs were made, in cells of up to 28 atoms. The k-meshes have 18 to 36 points.", "The Curie–Weiss temperature is much rougher than an ordering temperature, and can have the wrong sign where couplings compete.", "With the same couplings, quantum spins S would have mean-field and Curie–Weiss temperatures (S + 1)/S times as large as these classical ones.", "With a U the couplings and magnons may still be too strong. Classical spins order too low, which can hide that in the temperature.", "The remaining notes are on the crystal's structure and ground state.", "An order of f orbitals can distort a crystal far more here than it really does.", "r²SCAN+U can choose the wrong magnetic order, or give one to a crystal that really has none."], "caution": "Some of these results are doubtful; see the notes after them.", "values": {"neel_temperature_K": null}, "structure": {"cell": {"a": 6.226, "b": 6.228, "c": 7.314, "beta": 110.97}, "sites": [["Tl", "4i", 0.3741, 0, 0.7159], ["Pu", "2a", 0, 0, 0], ["O", "4e", 0.25, 0.25, 0], ["O", "4i", 0.1017, 0, 0.2691]], "relaxed_in": "r²SCAN+U (U = 1 eV on Pu)", "starting_structure": "a calculated one, made by putting other elements into a structure from the Materials Project or the Crystallography Open Database and relaxing it with the learned potential PET-OMat"}, "ground_state": {"method": "r²SCAN+U", "program": "dft", "energy_above_hull_meV_per_atom": 141, "magnetic_order": "antiferromagnetic"}, "notes_on_the_results": {"notes": ["Because of the f moments of Pu, none of the figures below is given as a value.", "They are fitted to E = −Σ J e·e over pairs of unit vectors, so a positive J favours parallel spins. There are 7 couplings, out to 8.8 Å, which take in those of longer bonds. The fit misses the energies by 0.01 meV per spin, where those energies span 10 meV per spin. The spins are Pu 2.0 μB, by the orders' net moments. Spin–orbit coupling is left out, and the functional describes the f moments of Pu badly, so what follows may be far from the truth.", "The chief couplings in meV, each with the first atom's number of such neighbours and how their spins lie: Pu–Pu −2.58 (4 at 4.40 Å, opposed), +0.06 (2 at 6.23 Å, parallel), +0.02 (2 at 6.23 Å, parallel), −0.01 (2 at 7.31 Å, parallel), +0.01 (4 at 7.52 Å, opposed), +0.06 (2 at 7.72 Å, parallel), −0.04 (4 at 8.81 Å, parallel).", "All of one atom's couplings add up to: Pu +10.3 meV. In such a sum each counts as positive where it favours this order. In the model, parallel spins lie 10 meV per spin above this order, with the structure held.", "In the model this order is stable against every small turn, so no spiral, canting or other order lies lower.", "In a classical Monte Carlo (UppASD) it orders at 20 K, against 40 K in mean field. In one direction its order has next to no stiffness, since its layers or chains are hardly coupled or since couplings cancel, and a lone layer or chain of such spins never quite orders. So the Monte Carlo's figure is only an estimate: the temperature at which the order spreads across the finite sample that was simulated, or across one of its layers. Whether and where the real crystal orders would depend on its anisotropy and on quantum fluctuations, which are left out. The Curie–Weiss temperature is −39 K for these classical spins.", "Magnons, by UppASD's linear spin-wave theory without anisotropy: their band is 11 meV wide, and long waves travel at 4.8 km/s in the fastest direction and 0.70 in the slowest.", "The remaining notes are on the crystal's structure and ground state.", "The crystal's relaxation began in space group I4/mmm with 7 atoms in the primitive cell, and didn't keep that symmetry.", "The ground state's moments on plutonium are the spins alone, without the orbital moments that spin–orbit coupling brings. The real moments on plutonium, and their order, may be quite different, or they may vanish."]}, "run_times": {"this_property": ["r²SCAN+U single point, 2 runs (14 atoms, 36 k-points, spin-polarised): 37 to 49 s each on 4 vCPUs (Intel Xeon).", "r²SCAN+U single point, 16 runs (28 atoms, 18 k-points, spin-polarised): 14 to 47 s each on 16 vCPUs, summing to 8.7 min.", "UppASD, classical Heisenberg Monte Carlo temperature scan with the model's ground state and spin waves (2 spins and 20 couplings per cell, supercells of some thousands of spins): 33 s on 16 vCPUs (AMD EPYC).", "Together these used 2.6 vCPU-hours."]}}